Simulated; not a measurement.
{"formula": "ZnCr2O4", "space_group": "Fd-3m", "property": "the elastic constants, and the bulk, shear and Young's moduli", "method": {"name": "small strains, starting from the crystal as relaxed in vdW-DF2", "program": "VASP 6.6.1", "run_in": "vdW-DF2", "as_run": ["VASP strained the relaxed crystal, in vdW-DF2."], "in_general": "The cell is strained slightly along each independent direction, its atoms are relaxed, and the elastic constants are read from the stresses, in the ground state's own method and magnetic order. The moduli are Hill's means for a dense polycrystal at 0 K. They say how a perfect crystal gives at first, and nothing of when it yields or breaks. Our DFT code, VASP or ABINIT gives the forces and stresses, and our own scripts fit the constants to them. Outside our DFT code they also relax the atoms, and they correct VASP's stress for its cutoff."}, "notes": ["VASP strained the relaxed crystal, in vdW-DF2."], "values": {"bulk_modulus_in_GPa": 161, "shear_modulus_in_GPa": 69, "Young's_modulus_in_GPa": 180}, "structure": {"origin_choice": 2, "cell": {"a": 8.538}, "sites": [["Zn", "8a", 0.125, 0.125, 0.125], ["Cr", "16d", 0.5, 0.5, 0.5], ["O", "32e", 0.2619, 0.2619, 0.2619]], "relaxed_in": "vdW-DF2", "starting_structure": "a measured one from the Crystallography Open Database"}, "notes_on_the_results": {"notes": ["Elastic constants in GPa (atoms relaxed under strains of about 1%, averaged over magnetic domains): C₁₁ = 235, C₁₂ = 123, C₄₄ = 78.8.", "A polycrystal, by Hill's mean: bulk modulus 161 GPa, shear modulus 68.6 GPa, Young's modulus 180 GPa, Poisson's ratio 0.31."]}, "run_times": {"this_calculation": ["The learned potential PET-OMat, finite-difference Hessian to precondition DFT's relaxation, 5 runs (28 atoms): 13 to 18 s each on 4 vCPUs (AMD EPYC), summing to 74 s.", "VASP, vdW-DF2 relaxation in a fixed cell for the elastic constants, 5 runs (28 atoms, 64 k-points, spin-polarised): from 8.7 min (2 steps) to 23 min (3 steps) on 32 vCPUs, summing to 83 min.", "Together these used 44 vCPU-hours."]}}